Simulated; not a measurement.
{"formula": "AcFeO3", "space_group": "Pm-3m", "property": "magnetic ground state among collinear orders", "method": {"name": "r²SCAN+U (U = 2.5 eV on Fe)", "program": "dft", "known_error": "On oxides and halides with a U in our tests, it told rightly whether a magnet has a net moment or is an antiferromagnet in 158 of 184, missed measured ordered moments by 0.3 μB on average, and gave an order to 10 of 11 that really have none."}, "notes": ["The moments are spins alone, and a site's is that within a sphere whose radius is about 0.4 of its atom's shortest bond.", "The values with spin–orbit coupling rest on a further run, with no atom moved and the spins started along c. All the others leave it out.", "In our tests on oxides, the gap in r²SCAN with a U missed measured ones by 0.5 eV on average, and was about as often too wide as too narrow."], "caution": "Some of these results are doubtful; see the notes after them.", "structure": {"cell": {"a": 3.981}, "sites": [["Fe", "1a", 0, 0, 0], ["Ac", "1b", 0.5, 0.5, 0.5], ["O", "3d", 0.5, 0, 0]], "relaxed_in": "r²SCAN+U (U = 2.5 eV on Fe)", "starting_structure": "a calculated one from the Materials Project"}, "values": {"magnetic_order": "antiferromagnetic", "kind_of_order_is_decided_in_this_method": true, "net_moment_μB_per_formula_unit": 0.0, "site_moments_μB": {"Fe": [3.9, -3.9]}, "with_spin_orbit": {"sizes_of_spin_moments_μB": {"Fe": 3.89}}, "without_it_on_the_same_k_points": {"sizes_of_spin_moments_μB": {"Fe": 3.9}}, "list_of_orders": [{"order": "the ground state's order (spins opposed in all of the Fe–Fe pairs at 3.99 Å)", "energy_meV_per_magnetic_atom": -306}, {"order": "spins opposed in 2/3 of the Fe–Fe pairs at 3.99 Å", "energy_meV_per_magnetic_atom": -216}, {"order": "spins opposed in 1/3 of the Fe–Fe pairs at 3.99 Å", "energy_meV_per_magnetic_atom": -114}, {"order": "parallel spins", "energy_meV_per_magnetic_atom": 0}]}, "ground_state": {"method": "r²SCAN+U", "program": "dft", "energy_above_hull_meV_per_atom": 9}, "notes_on_the_results": {"notes": ["By their coarse meshes of k-points, the list's energies can be several meV off.", "The crystal lies 9 meV per atom above another structure of this formula, one built by analogy with a form of PrFeO₃, in space group Pnma.", "Spins are opposed in all of the Fe–Fe pairs at 3.98 Å and in none at 5.63 Å. The spins form alternating (111) layers, 2.3 Å apart. The pairs that O bridges at over 140° are Fe–O–Fe at 3.98 Å (180°), all opposed.", "This is the lowest state found from five collinear starts. The list's distances and energies, per Fe, are from rougher runs with fewer k-points, on the structure relaxed from parallel spins. With the two compared states relaxed and with the full k-points, this state lies 310 meV per Fe below parallel spins. The list leaves out the state without moments, which lies at +2319."]}}